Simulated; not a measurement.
{"material": "amorphous Sc₀.₈Si₀.₂O₁.₆ on Si", "family": "amorphous insulators on silicon, germanium and other cubic channels", "design": {"channel": "Si", "host": "Sc", "guest": "Si", "share": 0.2, "nitrogen": 0}, "what": "one periodic stack of amorphous Sc₀.₈Si₀.₂O₁.₆ and Si(001), with two interfaces", "formula": "Sc36O88Si97", "method": "A stack is periodic, with two abrupt interfaces on Si(001), and has no native oxide, interlayer, hydrogen or fixed charge. The insulator has just enough extra anions to take the electrons of the faces' cut bonds. The insulator was melted and quenched between the faces by the learned potential PET-MAD, with every mass set to 25 u, under restraints that keep the channel whole, its back bonds free of anions, the anions apart and the film unpolarised. Then r²SCAN relaxed it for up to about eight steps at one k-point, with the channel's inner planes held, and lined up the two sides by the potentials at their atoms. The insulator's edges are medians over 6 cells of the glass alone, which PET-MAD quenched and r²SCAN relaxed. They are from PBE0 with 1/ε∞ of exact exchange, in one snapshot of PET-MAD's zero-point and 300 K vibrations. The channel's edges are HSE06's at r²SCAN's lattice, with the valence edge raised as spin–orbit coupling raises r²SCAN's. The code is our DFT code, but for the channel's lattice and spin–orbit shift and the glass's ε∞, which are VASP's.", "check_against_measurements": {"summary": "This method failed its check, against internal photoemission from one group on 12 channels and photoemission from seven groups on silicon. Between channels, a change in the insulator's conduction edge over the channel's valence edge was 0.68 eV off (root mean square), where 0.5 was allowed and predicting no change gives 0.70. A change of insulator was 0.69 eV off for electrons, against 0.64, and 0.87 for holes, against 0.92. Without silica, both were about twice as far off as predicting no change. Against internal photoemission, the conduction edges of insulators other than silica lay 0.5 eV too low on silicon, on average, and 0.5 eV too high on germanium. Barriers for holes were 0.7 eV too high on average, and Al₂O₃'s and HfO₂'s on silicon 0.9 to 2.3 eV too high. Nine of the alloy channels weren't compared, SiGe among them. The channel's gap, which the barrier for electrons subtracts, is unchecked, as are the density, the permittivity and the bonds.", "properties": {}}, "caveats": ["The potential feels no long-range field, and it sets where the ions near the interface end up, and so the interface's dipole. Melting eight pairs again in r²SCAN moved their mean barriers by up to 0.7 eV, and the standard errors leave that out.", "A stack has a gap if r²SCAN gives it over 0.3 eV at its one k-point. The others are averaged in, and the mean is unsound if they are the majority.", "By our own rule, a cell is partly crystallised if its cations' strongest Bragg peak is over half a perfect crystal's. Glassy ones have 0.15 to 0.4 of it, and some lie between.", "The hybrid's gaps of these glasses can miss those of real films by about 2 eV either way. Silica's is 9.9 eV against a measured 8.9 (Afanas'ev and Stesmans, 2000)."], "against_photoemission": "This very pair wasn't compared. In the check's Sc₂O₃ on Si, the insulator's conduction edge over the channel's valence edge is 0.33 eV below one group's measured value, and the barrier for holes is 0.51 eV above what follows from that group's gap of the insulator. This design may miss by another amount.", "this_stack": {"electron_barrier_ev": 2.488, "hole_barrier_ev": 2.88, "r2scan_gap_at_one_k_point_ev": 0.626}, "mean_of_all_stacks": {"electron_barrier_ev": 2.011, "hole_barrier_ev": 3.358, "percent_with_a_gap": 100.0}, "partly_crystallised": false, "strongest_bragg_peak_of_the_cations": 0.232, "mean_atom_of_the_channel_faces": {"bonds_to_insulator_anions": 2.0, "bonds_to_insulator_cations": 0.062, "bonds_along_the_face": 0.0, "share_with_under_four_bonds": 0.0}, "largest_force_left_ev_angstrom": 0.104, "quench_ps": 14.4, "structure_from_learned_potential": {"lattice_angstrom": [[10.88, 0.0, 0.0], [0.0, 10.88, 0.0], [0.0, 0.0, 30.256]], "sites_fractional": [["Si", 0.0179, 0.03, 0.4484], ["Si", 0.231, 0.2356, 0.4469], ["Si", 0.0061, 0.5214, 0.4565], ["Si", 0.2197, 0.7295, 0.4503], ["Si", 0.5176, 0.0257, 0.4502], ["Si", 0.7373, 0.2279, 0.4681], ["Si", 0.4997, 0.5132, 0.4479], ["Si", 0.7111, 0.7194, 0.4501], ["Si", 0.1141, 0.3792, 0.4072], ["Si", 0.374, 0.1261, 0.4035], ["Si", 0.1215, 0.8789, 0.4056], ["Si", 0.3649, 0.627, 0.4035], ["Si", 0.6258, 0.3687, 0.4065], ["Si", 0.8664, 0.1326, 0.4054], ["Si", 0.618, 0.8738, 0.4058], ["Si", 0.865, 0.6203, 0.4069], ["Si", 0.9955, 0.2516, 0.3605], ["Si", 0.2505, 0.9973, 0.3598], ["Si", 0.9943, 0.7487, 0.3617], ["Si", 0.2443, 0.4965, 0.3601], ["Si", 0.5001, 0.2515, 0.3596], ["Si", 0.7489, 0.9979, 0.361], ["Si", 0.4951, 0.7508, 0.3598], ["Si", 0.7472, 0.4947, 0.3603], ["Si", 0.125, 0.125, 0.3146], ["Si", 0.375, 0.375, 0.3146], ["Si", 0.125, 0.625, 0.3146], ["Si", 0.375, 0.875, 0.3146], ["Si", 0.625, 0.125, 0.3146], ["Si", 0.875, 0.375, 0.3146], ["Si", 0.625, 0.625, 0.3146], ["Si", 0.875, 0.875, 0.3146], ["Si", 0.0, 0.0, 0.2697], ["Si", 0.25, 0.25, 0.2697], ["Si", 0.0, 0.5, 0.2697], ["Si", 0.25, 0.75, 0.2697], ["Si", 0.5, 0.0, 0.2697], ["Si", 0.75, 0.25, 0.2697], ["Si", 0.5, 0.5, 0.2697], ["Si", 0.75, 0.75, 0.2697], ["Si", 0.125, 0.375, 0.2247], ["Si", 0.375, 0.125, 0.2247], ["Si", 0.125, 0.875, 0.2247], ["Si", 0.375, 0.625, 0.2247], ["Si", 0.625, 0.375, 0.2247], ["Si", 0.875, 0.125, 0.2247], ["Si", 0.625, 0.875, 0.2247], ["Si", 0.875, 0.625, 0.2247], ["Si", 0.0, 0.25, 0.1798], ["Si", 0.25, 0.0, 0.1798], ["Si", 0.0, 0.75, 0.1798], ["Si", 0.25, 0.5, 0.1798], ["Si", 0.5, 0.25, 0.1798], ["Si", 0.75, 0.0, 0.1798], ["Si", 0.5, 0.75, 0.1798], ["Si", 0.75, 0.5, 0.1798], ["Si", 0.125, 0.125, 0.1348], ["Si", 0.375, 0.375, 0.1348], ["Si", 0.125, 0.625, 0.1348], ["Si", 0.375, 0.875, 0.1348], ["Si", 0.625, 0.125, 0.1348], ["Si", 0.875, 0.375, 0.1348], ["Si", 0.625, 0.625, 0.1348], ["Si", 0.875, 0.875, 0.1348], ["Si", 0.0051, 0.9935, 0.0881], ["Si", 0.2576, 0.2486, 0.0891], ["Si", 0.0019, 0.4972, 0.0898], ["Si", 0.2502, 0.7554, 0.0874], ["Si", 0.5019, 0.9969, 0.0881], ["Si", 0.7518, 0.2527, 0.0889], ["Si", 0.4998, 0.4974, 0.0881], ["Si", 0.7526, 0.7527, 0.0898], ["Si", 0.1392, 0.3819, 0.0455], ["Si", 0.3809, 0.1232, 0.0415], ["Si", 0.131, 0.8788, 0.0365], ["Si", 0.3793, 0.63, 0.0439], ["Si", 0.6273, 0.3742, 0.0407], ["Si", 0.8843, 0.1273, 0.0463], ["Si", 0.6329, 0.8759, 0.0424], ["Si", 0.8815, 0.6295, 0.0458], ["Si", 0.0357, 0.2333, 0.005], ["Si", 0.2404, 0.031, 0.9904], ["Si", 0.0201, 0.7254, 0.995], ["Si", 0.2378, 0.5283, 0.9974], ["Si", 0.5277, 0.2224, 0.9953], ["Si", 0.7448, 0.0244, 0.9999], ["Si", 0.5246, 0.7317, 0.9981], ["Si", 0.7343, 0.531, 0.0015], ["O", 0.583, 0.9562, 0.8899], ["O", 0.1777, 0.7707, 0.8049], ["O", 0.6783, 0.7856, 0.6785], ["O", 0.385, 0.9902, 0.7547], ["O", 0.7449, 0.7908, 0.5956], ["O", 0.966, 0.9807, 0.4947], ["O", 0.6786, 0.3721, 0.7192], ["Sc", 0.7881, 0.1021, 0.608], ["Sc", 0.7379, 0.0624, 0.8047], ["O", 0.3873, 0.0806, 0.5894], ["Sc", 0.7143, 0.3615, 0.8511], ["O", 0.2933, 0.3318, 0.8662], ["Sc", 0.9978, 0.1305, 0.5373], ["O", 0.8809, 0.088, 0.6696], ["O", 0.196, 0.2425, 0.5793], ["O", 0.6572, 0.3328, 0.4966], ["Sc", 0.2386, 0.9557, 0.7952], ["O", 0.7733, 0.7754, 0.4924], ["O", 0.8057, 0.997, 0.9519], ["Si", 0.6416, 0.8456, 0.861], ["Sc", 0.2555, 0.6897, 0.6479], ["Sc", 0.8427, 0.8642, 0.5429], ["Sc", 0.0357, 0.2145, 0.6614], ["Sc", 0.7544, 0.4235, 0.653], ["O", 0.8847, 0.3498, 0.8015], ["O", 0.6797, 0.6442, 0.7724], ["O", 0.9515, 0.5947, 0.7755], ["Si", 0.2582, 0.4251, 0.8261], ["O", 0.2621, 0.7672, 0.4998], ["O", 0.1308, 0.6341, 0.6951], ["O", 0.262, 0.4986, 0.5346], ["O", 0.4605, 0.5216, 0.7093], ["O", 0.3205, 0.9791, 0.853], ["O", 0.3128, 0.3036, 0.4852], ["Sc", 0.9726, 0.9783, 0.7163], ["Si", 0.6086, 0.3393, 0.5477], ["Sc", 0.2045, 0.0918, 0.882], ["Si", 0.8836, 0.3762, 0.9314], ["Sc", 0.7686, 0.1993, 0.7101], ["O", 0.7733, 0.7843, 0.8791], ["O", 0.0815, 0.1443, 0.7198], ["O", 0.8635, 0.2241, 0.4972], ["O", 0.1817, 0.5501, 0.8438], ["O", 0.6162, 0.0151, 0.6208], ["O", 0.4922, 0.8528, 0.567], ["Sc", 0.0728, 0.731, 0.7485], ["Sc", 0.5757, 0.8399, 0.6261], ["O", 0.6554, 0.1908, 0.8431], ["Sc", 0.0315, 0.4986, 0.6648], ["O", 0.7814, 0.2873, 0.9107], ["O", 0.3074, 0.4741, 0.9552], ["O", 0.1546, 0.9011, 0.7287], ["O", 0.3692, 0.5609, 0.628], ["Sc", 0.0357, 0.2134, 0.7789], ["Si", 0.3708, 0.4308, 0.5076], ["Sc", 0.2979, 0.9674, 0.6908], ["O", 0.5908, 0.2048, 0.5681], ["O", 0.6334, 0.1131, 0.4674], ["O", 0.531, 0.7443, 0.8577], ["O", 0.9439, 0.0095, 0.5831], ["Si", 0.1613, 0.7005, 0.8531], ["O", 0.2273, 0.7847, 0.5898], ["O", 0.1362, 0.5593, 0.6073], ["O", 0.8228, 0.0323, 0.8647], ["Sc", 0.3905, 0.866, 0.9026], ["O", 0.4389, 0.0977, 0.6863], ["Sc", 0.8714, 0.6323, 0.902], ["O", 0.447, 0.9847, 0.495], ["O", 0.9217, 0.8361, 0.7587], ["O", 0.6055, 0.5398, 0.6462], ["Sc", 0.9166, 0.9195, 0.9064], ["O", 0.9707, 0.304, 0.964], ["Sc", 0.5668, 0.0224, 0.5504], ["O", 0.9124, 0.3415, 0.6875], ["Sc", 0.0686, 0.8935, 0.6044], ["Sc", 0.5184, 0.1764, 0.6332], ["Sc", 0.5003, 0.3873, 0.755], ["O", 0.6311, 0.6287, 0.9831], ["O", 0.147, 0.362, 0.6556], ["O", 0.4704, 0.3984, 0.5464], ["O", 0.9456, 0.7585, 0.9495], ["O", 0.6241, 0.1005, 0.7454], ["O", 0.6031, 0.6188, 0.462], ["Sc", 0.9924, 0.4854, 0.8279], ["Sc", 0.414, 0.3929, 0.9125], ["O", 0.1107, 0.6304, 0.4647], ["Si", 0.4744, 0.1049, 0.7395], ["O", 0.9763, 0.8397, 0.6599], ["O", 0.6311, 0.4288, 0.7977], ["O", 0.8925, 0.5219, 0.618], ["O", 0.8101, 0.4958, 0.9544], ["Sc", 0.1402, 0.6543, 0.5494], ["O", 0.2982, 0.0049, 0.9418], ["O", 0.4814, 0.2573, 0.9464], ["O", 0.638, 0.1227, 0.9811], ["O", 0.7086, 0.4147, 0.5758], ["O", 0.9251, 0.2488, 0.5876], ["O", 0.0696, 0.9958, 0.8987], ["O", 0.7415, 0.0181, 0.5461], ["O", 0.8061, 0.5763, 0.696], ["O", 0.1228, 0.1386, 0.4663], ["Sc", 0.6968, 0.1082, 0.9032], ["O", 0.9685, 0.4857, 0.5065], ["O", 0.4211, 0.2315, 0.7585], ["O", 0.6939, 0.236, 0.6484], ["O", 0.1355, 0.1399, 0.9813], ["O", 0.6873, 0.8816, 0.8106], ["O", 0.3854, 0.4793, 0.8034], ["O", 0.1414, 0.3704, 0.7977], ["Sc", 0.5496, 0.5742, 0.8308], ["O", 0.0103, 0.6984, 0.8615], ["Sc", 0.8224, 0.7326, 0.8028], ["Sc", 0.8869, 0.4152, 0.562], ["Sc", 0.3299, 0.8886, 0.5434], ["Si", 0.4697, 0.4859, 0.6566], ["O", 0.1789, 0.0146, 0.554], ["O", 0.7993, 0.5589, 0.8447], ["Sc", 0.6323, 0.6392, 0.7082], ["Si", 0.2414, 0.1059, 0.5913], ["O", 0.3785, 0.824, 0.6644], ["O", 0.562, 0.4608, 0.8806], ["O", 0.1815, 0.0524, 0.6385], ["O", 0.4619, 0.7895, 0.9559], ["O", 0.1242, 0.6204, 0.9822], ["O", 0.2557, 0.747, 0.8888], ["O", 0.435, 0.3468, 0.6416], ["Sc", 0.7918, 0.4771, 0.7604], ["Sc", 0.8353, 0.7237, 0.6456], ["O", 0.9618, 0.4532, 0.8954], ["Sc", 0.2553, 0.4117, 0.6041], ["O", 0.1351, 0.0992, 0.8147], ["O", 0.872, 0.1088, 0.761], ["O", 0.9987, 0.7655, 0.5618]]}, "structure_after_r2scan": {"lattice_angstrom": [[10.88, 0.0, 0.0], [0.0, 10.88, 0.0], [0.0, 0.0, 30.256]], "sites_fractional": [["Si", 0.0219, 0.0295, 0.45], ["Si", 0.2335, 0.2332, 0.4476], ["Si", 0.0103, 0.5157, 0.4564], ["Si", 0.2196, 0.7269, 0.45], ["Si", 0.5196, 0.0171, 0.4509], ["Si", 0.7558, 0.1977, 0.4754], ["Si", 0.4948, 0.5233, 0.4489], ["Si", 0.7113, 0.7179, 0.4503], ["Si", 0.1178, 0.3769, 0.4079], ["Si", 0.3751, 0.1217, 0.4055], ["Si", 0.1215, 0.8783, 0.4059], ["Si", 0.3632, 0.63, 0.4016], ["Si", 0.5983, 0.3935, 0.3993], ["Si", 0.8647, 0.1345, 0.408], ["Si", 0.6192, 0.8706, 0.4061], ["Si", 0.8664, 0.6185, 0.409], ["Si", 0.9955, 0.2518, 0.3614], ["Si", 0.2511, 0.9967, 0.3598], ["Si", 0.9937, 0.747, 0.362], ["Si", 0.2442, 0.4949, 0.3598], ["Si", 0.4953, 0.2454, 0.3594], ["Si", 0.7487, 0.9986, 0.3619], ["Si", 0.4968, 0.7516, 0.359], ["Si", 0.7515, 0.4971, 0.3603], ["Si", 0.125, 0.125, 0.3146], ["Si", 0.375, 0.375, 0.3146], ["Si", 0.125, 0.625, 0.3146], ["Si", 0.375, 0.875, 0.3146], ["Si", 0.625, 0.125, 0.3146], ["Si", 0.875, 0.375, 0.3146], ["Si", 0.625, 0.625, 0.3146], ["Si", 0.875, 0.875, 0.3146], ["Si", 0.0, 0.0, 0.2697], ["Si", 0.25, 0.25, 0.2697], ["Si", 0.0, 0.5, 0.2697], ["Si", 0.25, 0.75, 0.2697], ["Si", 0.5, 0.0, 0.2697], ["Si", 0.75, 0.25, 0.2697], ["Si", 0.5, 0.5, 0.2697], ["Si", 0.75, 0.75, 0.2697], ["Si", 0.125, 0.375, 0.2247], ["Si", 0.375, 0.125, 0.2247], ["Si", 0.125, 0.875, 0.2247], ["Si", 0.375, 0.625, 0.2247], ["Si", 0.625, 0.375, 0.2247], ["Si", 0.875, 0.125, 0.2247], ["Si", 0.625, 0.875, 0.2247], ["Si", 0.875, 0.625, 0.2247], ["Si", 0.0, 0.25, 0.1798], ["Si", 0.25, 0.0, 0.1798], ["Si", 0.0, 0.75, 0.1798], ["Si", 0.25, 0.5, 0.1798], ["Si", 0.5, 0.25, 0.1798], ["Si", 0.75, 0.0, 0.1798], ["Si", 0.5, 0.75, 0.1798], ["Si", 0.75, 0.5, 0.1798], ["Si", 0.125, 0.125, 0.1348], ["Si", 0.375, 0.375, 0.1348], ["Si", 0.125, 0.625, 0.1348], ["Si", 0.375, 0.875, 0.1348], ["Si", 0.625, 0.125, 0.1348], ["Si", 0.875, 0.375, 0.1348], ["Si", 0.625, 0.625, 0.1348], ["Si", 0.875, 0.875, 0.1348], ["Si", 0.006, 0.9927, 0.0884], ["Si", 0.2572, 0.2468, 0.0896], ["Si", 0.0038, 0.4951, 0.0902], ["Si", 0.2511, 0.7531, 0.0879], ["Si", 0.5028, 0.9955, 0.089], ["Si", 0.7523, 0.2516, 0.0897], ["Si", 0.5008, 0.4958, 0.0892], ["Si", 0.7542, 0.7503, 0.0905], ["Si", 0.1389, 0.3782, 0.0456], ["Si", 0.3785, 0.1189, 0.0429], ["Si", 0.1305, 0.8746, 0.0371], ["Si", 0.38, 0.6261, 0.0455], ["Si", 0.6259, 0.3709, 0.042], ["Si", 0.8839, 0.1276, 0.0473], ["Si", 0.633, 0.8728, 0.044], ["Si", 0.8822, 0.6259, 0.0469], ["Si", 0.0335, 0.2317, 0.0051], ["Si", 0.2394, 0.0258, 0.9918], ["Si", 0.0233, 0.7178, 0.9967], ["Si", 0.2426, 0.5218, 0.9987], ["Si", 0.5246, 0.2185, 0.998], ["Si", 0.7433, 0.0225, 0.0034], ["Si", 0.5247, 0.7283, 0.0009], ["Si", 0.7336, 0.5271, 0.0041], ["O", 0.5776, 0.9476, 0.8923], ["O", 0.1746, 0.7508, 0.8065], ["O", 0.6835, 0.7647, 0.6755], ["O", 0.3849, 0.9751, 0.7554], ["O", 0.7615, 0.7811, 0.5946], ["O", 0.9737, 0.9776, 0.4966], ["O", 0.6805, 0.3499, 0.719], ["Sc", 0.7954, 0.0908, 0.6074], ["Sc", 0.7408, 0.0435, 0.8071], ["O", 0.3922, 0.0675, 0.5895], ["Sc", 0.7204, 0.3418, 0.8514], ["O", 0.2889, 0.3105, 0.8685], ["Sc", 0.0186, 0.1222, 0.5416], ["O", 0.8815, 0.0712, 0.6702], ["O", 0.1934, 0.2234, 0.5765], ["O", 0.6686, 0.3153, 0.4916], ["Sc", 0.2384, 0.9371, 0.7962], ["O", 0.7745, 0.773, 0.4928], ["O", 0.805, 0.9957, 0.9556], ["Si", 0.6435, 0.8319, 0.868], ["Sc", 0.2504, 0.6728, 0.648], ["Sc", 0.8559, 0.8594, 0.5405], ["Sc", 0.0368, 0.198, 0.6608], ["Sc", 0.7573, 0.403, 0.651], ["O", 0.8831, 0.3408, 0.8031], ["O", 0.677, 0.6259, 0.768], ["O", 0.948, 0.5788, 0.7765], ["Si", 0.2591, 0.4043, 0.8276], ["O", 0.2682, 0.7563, 0.4995], ["O", 0.1258, 0.6133, 0.6955], ["O", 0.2699, 0.4889, 0.5355], ["O", 0.4632, 0.4984, 0.7084], ["O", 0.3179, 0.9622, 0.854], ["O", 0.318, 0.2976, 0.4861], ["Sc", 0.9755, 0.9614, 0.7159], ["Si", 0.6171, 0.3268, 0.543], ["Sc", 0.2066, 0.0825, 0.8817], ["Si", 0.8712, 0.3655, 0.9328], ["Sc", 0.7674, 0.1788, 0.7105], ["O", 0.7671, 0.7838, 0.8942], ["O", 0.0846, 0.1259, 0.7197], ["O", 0.872, 0.2132, 0.5089], ["O", 0.1858, 0.5303, 0.8468], ["O", 0.6242, 0.0047, 0.6193], ["O", 0.501, 0.8424, 0.5658], ["Sc", 0.0736, 0.7147, 0.7483], ["Sc", 0.5989, 0.8271, 0.6209], ["O", 0.6583, 0.1747, 0.8439], ["Sc", 0.0318, 0.4785, 0.664], ["O", 0.7666, 0.2736, 0.9161], ["O", 0.3121, 0.4687, 0.9561], ["O", 0.1527, 0.8855, 0.7314], ["O", 0.3649, 0.5422, 0.6295], ["Sc", 0.0369, 0.1949, 0.7784], ["Si", 0.3767, 0.4259, 0.5062], ["Sc", 0.294, 0.9562, 0.6922], ["O", 0.591, 0.1955, 0.5651], ["O", 0.6409, 0.0921, 0.473], ["O", 0.5337, 0.7303, 0.8638], ["O", 0.9538, 0.0, 0.5843], ["Si", 0.1607, 0.6811, 0.8548], ["O", 0.2324, 0.766, 0.5887], ["O", 0.1333, 0.5416, 0.6058], ["O", 0.8214, 0.0203, 0.8677], ["Sc", 0.3873, 0.8533, 0.9042], ["O", 0.4448, 0.0806, 0.6864], ["Sc", 0.865, 0.6282, 0.9032], ["O", 0.4456, 0.9757, 0.4952], ["O", 0.9204, 0.8197, 0.7561], ["O", 0.6047, 0.5133, 0.6442], ["Sc", 0.9168, 0.9154, 0.9113], ["O", 0.9732, 0.3002, 0.9622], ["Sc", 0.5729, 0.0139, 0.5474], ["O", 0.9151, 0.3261, 0.6897], ["Sc", 0.0763, 0.8774, 0.6034], ["Sc", 0.5209, 0.1599, 0.632], ["Sc", 0.5009, 0.3737, 0.758], ["O", 0.6313, 0.6255, 0.9861], ["O", 0.1494, 0.3438, 0.6547], ["O", 0.4854, 0.3969, 0.5419], ["O", 0.9515, 0.7495, 0.9508], ["O", 0.6273, 0.0763, 0.7467], ["O", 0.602, 0.6196, 0.4655], ["Sc", 0.999, 0.4719, 0.8276], ["Sc", 0.4145, 0.3826, 0.9126], ["O", 0.1125, 0.6269, 0.4654], ["Si", 0.478, 0.0864, 0.7396], ["O", 0.9861, 0.822, 0.6593], ["O", 0.6402, 0.4133, 0.7982], ["O", 0.8936, 0.5055, 0.6174], ["O", 0.8086, 0.4883, 0.9572], ["Sc", 0.1439, 0.6401, 0.5475], ["O", 0.2967, 0.999, 0.9431], ["O", 0.4772, 0.2511, 0.949], ["O", 0.6334, 0.1169, 0.9853], ["O", 0.719, 0.3959, 0.5723], ["O", 0.9374, 0.2387, 0.5938], ["O", 0.0684, 0.9957, 0.9015], ["O", 0.7486, 0.0076, 0.5471], ["O", 0.8072, 0.5569, 0.6943], ["O", 0.1258, 0.1374, 0.4685], ["Sc", 0.6919, 0.0958, 0.9057], ["O", 0.9794, 0.4767, 0.5072], ["O", 0.4294, 0.2136, 0.7596], ["O", 0.6968, 0.2205, 0.6476], ["O", 0.1341, 0.135, 0.9845], ["O", 0.6952, 0.8599, 0.8172], ["O", 0.3837, 0.4541, 0.8042], ["O", 0.1389, 0.3533, 0.7999], ["Sc", 0.5796, 0.5665, 0.8348], ["O", 0.0099, 0.6706, 0.8627], ["Sc", 0.8144, 0.7162, 0.797], ["Sc", 0.8971, 0.3972, 0.561], ["Sc", 0.337, 0.8731, 0.5436], ["Si", 0.4676, 0.4637, 0.6557], ["O", 0.1857, 0.9957, 0.5549], ["O", 0.7693, 0.5788, 0.8467], ["Sc", 0.6314, 0.6184, 0.7045], ["Si", 0.2467, 0.0908, 0.5911], ["O", 0.3589, 0.8075, 0.6679], ["O", 0.5672, 0.4404, 0.8811], ["O", 0.1856, 0.0424, 0.6385], ["O", 0.4576, 0.7842, 0.9591], ["O", 0.1276, 0.6132, 0.985], ["O", 0.2497, 0.7339, 0.8912], ["O", 0.4309, 0.3267, 0.6393], ["Sc", 0.7946, 0.4545, 0.7569], ["Sc", 0.8459, 0.7039, 0.6444], ["O", 0.9294, 0.4363, 0.8907], ["Sc", 0.253, 0.3972, 0.6029], ["O", 0.1351, 0.0821, 0.8146], ["O", 0.8737, 0.0943, 0.7625], ["O", 0.005, 0.7542, 0.5608]]}, "definitions": "The barrier for holes is the channel's valence edge less the insulator's, and that for electrons is the insulator's conduction edge less the channel's. By our own rule, the glass's valence edge passes over one filled level for every 20 anions, which in oxides usually puts it 0.2 to 0.7 eV under the highest, and with nitrogen can put it further. Its conduction edge passes over up to as many empty levels that are spread over fewer than ten atoms.", "run_times": ["r²SCAN and HSE06 on the channel's crystal in our DFT code (8 atoms): 26 s on 16 vCPUs (Intel Xeon).", "melt, quench and vibrations of the glass with PET-MAD, 6 runs (104 atoms): 2,207 to 3,698 s each on 4 vCPUs (AMD EPYC).", "r²SCAN relaxation of the glass in our DFT code, 6 runs (104 atoms): 106 to 353 s each on 16 vCPUs (AMD EPYC, Intel Xeon).", "levels of the glass in our DFT code, once with HSE06 and twice with dielectric-dependent PBE0, 6 runs (104 atoms): 241 to 476 s each on 16 vCPUs (AMD EPYC, Intel Xeon).", "melt and quench of the insulator on the channel with PET-MAD, 10 runs (221 atoms): 1,011 to 1,446 s each on 16 vCPUs (AMD EPYC).", "r²SCAN relaxation of the stack in our DFT code, 10 runs (221 atoms): 116 to 209 s each on 16 vCPUs (Intel Xeon)."]}